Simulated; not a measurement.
{"formula": "K2(H2O2)(C2O4)", "space_group": "C2/c", "property": "band gap", "method": {"name": "HSE06, without phonons or spin–orbit coupling, but for the values that name the coupling", "program": "dft", "known_error": "In our tests on crystals other than halides to which it gave 4 to 6 eV, HSE06 missed 14 measured band gaps by 0.4 eV on average, nearly always too narrow, and 28 edges of absorption by as much, either way."}, "notes": ["Coordinates of k are in the reciprocal axes of the conventional cell.", "The remaining notes are on the crystal's structure and ground state.", "A real form can lie above another if it is made at high pressure or temperature. DFT can also misrank two forms, as r²SCAN puts rutile above anatase, and hcp Co above bcc."], "structure": {"cell": {"a": 8.812, "b": 6.547, "c": 10.816, "beta": 107.67}, "sites": [["K", "8f", 0.1392, 0.1559, 0.136], ["H", "8f", 0.0156, 0.4054, 0.6452], ["C", "8f", 0.2251, 0.3177, 0.5505], ["O", "8f", 0.0471, 0.4946, 0.318], ["O", "8f", 0.1097, 0.2509, 0.5855], ["O", "8f", 0.1987, 0.0221, 0.4101]], "relaxed_in": "r²SCAN", "starting_structure": "a calculated one from the Materials Project"}, "values": {"band_gap_eV": 5.38, "gap_type": "indirect", "valence_top_at": "zone-boundary point k = (1, 0, 0)", "conduction_bottom_at": "zone-boundary point k = (0.5, 0.5, −0.5)", "least_direct_gap_eV": 5.41, "least_direct_gap_at": "zone-boundary point k = (0.5, 0.5, −0.5)", "band_gap_with_spin_orbit_eV": 5.38}, "ground_state": {"method": "r²SCAN", "program": "dft", "energy_above_hull_meV_per_atom": 317, "band_gap_eV": 4.02, "magnetic_order": "none"}, "notes_on_the_results": {"notes": ["Spin–orbit coupling doesn't change the gap in r²SCAN on this structure, and so is taken not to change HSE06's.", "The remaining notes are on the crystal's structure and ground state.", "The crystal lies 317 meV per atom above another structure of this formula, a measured one (COD 9010243) in space group P2_1/c."]}, "run_times": {"this_property": ["HSE06 single point with band energies (24 atoms, 30 k-points, bands at 5 k-points): 23 s on 16 vCPUs (Intel Xeon).", "r²SCAN+SOC single point with band energies (24 atoms, 36 k-points, with a search for the band edges over many further k-points): 22 s on 16 vCPUs (Intel Xeon).", "Together these used 12 vCPU-minutes.", "Of these, the runs added for a study of the band edges with spin–orbit coupling (methods run: r²SCAN+SOC) used 5.9 vCPU-minutes.", "A calculation may also rest on runs that weren't added for it."]}}